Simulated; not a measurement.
{"formula": "Ca2ScTaO6", "space_group": "P2_1/c", "property": "band gap under pressure", "method": {"name": "r²SCAN, from cells of slightly less and more volume with the shape and atoms relaxed, at 0 K", "program": "dft", "known_error": "In our tests of r²SCAN on nine mostly stiff crystals without moments, the gap's dE/d ln V was on average 1.0 eV from the measured one and its dE/dP 7 meV per GPa, though a soft crystal's error per GPa can be many times that."}, "notes": ["The slopes leave out spin–orbit coupling, which can change them.", "The remaining notes are on the crystal's structure and ground state.", "In a wide-gap oxide of Ti, V, Nb, Ta, Mo or W, the gap in r²SCAN is typically 0 to 15% below the measured edge of absorption, by our tests."], "structure": {"cell": {"a": 5.487, "b": 5.655, "c": 9.586, "beta": 124.97}, "sites": [["Ca", "4e", 0.2612, 0.0507, 0.7486], ["Sc", "2a", 0, 0, 0], ["Ta", "2d", 0.5, 0, 0.5], ["O", "4e", 0.1598, 0.0337, 0.2573], ["O", "4e", 0.2576, 0.6964, 0.0492], ["O", "4e", 0.3601, 0.2108, 0.0536]], "relaxed_in": "r²SCAN", "starting_structure": "a calculated one from the Materials Project"}, "values": {"gap_slope_with_pressure_meV_per_GPa": 10.9, "gap_slope_with_log_volume_eV": -1.84, "least_direct_gap_slope_with_log_volume_eV": -1.84, "hydrostatic_bulk_modulus_GPa": 169}, "ground_state": {"method": "r²SCAN", "program": "dft", "energy_above_hull_meV_per_atom": 0, "band_gap_eV": 4.34, "band_gap_with_spin_orbit_eV": 4.28, "magnetic_order": "none"}, "notes_on_the_results": {"notes": ["With 2% less and more volume (steps of 0.02 in ln V), and the shape and atoms relaxed, the pressure changes by +3.52 and −3.24 GPa, which is a bulk modulus of 169 GPa. Each 1% of volume changes a by 0.35%, b by 0.30% and c by 0.35%, and the angles too.", "The r²SCAN gap changes by +36 meV when squeezed and by −38 meV when stretched, so dE/d ln V is −1.84 eV and dE/dP is 10.9 meV per GPa.", "The gap stays direct, so the least direct gap has nearly the same slope."]}, "run_times": {"this_property": ["r²SCAN relaxation in a fixed cell, 7 runs (20 atoms, 150 k-points): from 12 s (1 step) to 20 s (4 steps) on 16 vCPUs (AMD EPYC), summing to 1.8 min.", "r²SCAN single point with band energies, 3 runs (20 atoms, 36 k-points): from 8 s (bands at 46 k-points) to 9 s (bands at 58 k-points) on 16 vCPUs (AMD EPYC), summing to 26 s.", "Together these used 36 vCPU-minutes."]}}